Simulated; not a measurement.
{"film": "amorphous Sc₂O₃", "guest": "Re", "method": "Plane-wave PAW DFT in our DFT code, at Γ, in fixed periodic cells with one added atom of the guest. Many starts were proposed by a learned potential, and r²SCAN found every structure here, with a cutoff of 330 eV, coarse grids and a held total spin. Energies are single points at those structures, with a free spin and the program's search for lower electronic states, in r²SCAN, r²SCAN+rVV10 and PBEsol at 570 eV, and in HSE06 and DD-PBE0 at 510 eV. (The cutoffs are smooth, and the program's warnings quote their upper ends, 10% higher.) Another method may prefer another site, spin or path than r²SCAN's. DD-PBE0 is PBE0 with 1/ε∞ of exact exchange, here 0.23. A full shell with a wide gap was tested for a magnetic state only in r²SCAN. There is no spin–orbit coupling, and no thermal or zero-point term. A cell's highest filled and lowest empty Kohn–Sham levels are given where they lie at the guest, shifted for its images, which can put them outside the gap.", "cells": "The film is modelled by 6 periodic cells, with no surface, which were chosen from 11 for a low energy and a wide gap. First the learned potential PET-MAD-S 1.6 quenched them from the melt at a median rate of about 300 K/ps, with springs to keep hot anions from pairing. r²SCAN, in an earlier build of our DFT code, then aged each by keeping whichever of over 100 local disturbances lowered it, and r²SCAN+rVV10 relaxed it to zero stress. This record uses 2 of them.", "check_against_measurements": "We found no measured energy of solution or charge level to check these against. Ten ions' bonds in silica, two silicate glasses and As₂Se₃ were a mean of 3.7% from those in X-ray absorption, and mostly too long, which missed our mark of 3%. The measured ions have compensating charges nearby, which these lack, and six are in a glass of another composition.", "known_errors": "Cells scatter by a median 0.14 eV, and in 10 trials another seed's first search moved the stablest energy by a mean of 0.15 eV (each about 6% of a typical one), and at worst by 0.65 eV. In cells four times as large, 9 energies at charge +1 moved by a mean of 0.02 eV (about 1%), 16 at +2 by 0.10 eV (2%), and 10 at higher charges by 0.25 eV (5%), and at worst by 0.53 eV. About a tenth of charged sites have a potential that is centred away from the guest, and can be further off. VASP's r²SCAN, at the same structures, differed from 21 energies of solution by a mean of 0.04 eV (1.5%). A search twice as hard found a site over 0.1 eV lower for 16 of 81 charges, and ended that much higher for 3. Real films have rarer and deeper sites, and other defects, than a few small cells do, and their density may differ.", "film_alone": {"atoms_in_a_cell": {"O": 63, "Sc": 42}, "density_g_per_cm3": 3.88, "r²SCAN_permittivity_at_Γ_as_a_median_of_three_cells": {"static": 20.17, "optical": 4.29}, "gap_at_Γ_eV": {"r²SCAN": 4.35, "r²SCAN+rVV10": 4.34, "PBEsol": 3.83, "HSE06": 5.58, "DD-PBE0": 6.14}}, "definitions": "An energy of solution is that of moving one atom from its own crystal (hcp Re, relaxed in each semilocal method on a dense mesh), or from the vacuum, to the lowest site found in a cell. Any electrons go to or from the middle of that method's gap. A real contact sets another Fermi level, and each eV higher adds the charge × 1 eV, so a negative energy needn't mean that the metal dissolves. A charge is the whole cell's, and needn't be the guest's oxidation state. Its images are corrected by Kumagai and Oba's scheme. Charges from 0 to +6 were tried. A learned potential relaxed over 100 starts in a cell, in its voids and its bonds, and at each charge r²SCAN relaxed the lowest few and some others. In cell 2 r²SCAN also started from low sites found there for Au, Ru and Co. The guest replaces no atom, so a slow reaction with the film could end lower. A charge has values only if r²SCAN leaves no loose electron, hole or spin in the film in at least half of the cells, though the film's own bonds may take up or give a pair of electrons. A level under 0 or over the gap lies in a band. Two of the film's atoms count as bonded up to 0.33 Å over their covalent radii's sum, unless both are Si, Ge, B or P and they share two or more N, O or C neighbours. A bond is listed as broken or made only if their distance also changes by over 0.5 Å, and a metal's contacts with metals, Si or Ge aren't listed.", "stablest_charge_at_mid-gap": {"r²SCAN": "+4", "r²SCAN+rVV10": "+4", "PBEsol": "+4", "HSE06": "+4", "DD-PBE0": "+4"}, "its_mean_energy_of_solution_eV": {"from_its_crystal": {"r²SCAN": 2.36, "r²SCAN+rVV10": 2.29, "PBEsol": 2.54}, "from_the_free_atom": {"r²SCAN": -5.14, "r²SCAN+rVV10": -5.67, "PBEsol": -6.25, "HSE06": -5.04, "DD-PBE0": -5.02}}, "references'_moments_μB": {"the_free_atom": 5.0}, "mean_charge_levels_over_the_valence_edge_eV": {"r²SCAN": {"+6/+5": 1.08, "+5/+4": 1.59, "+4/+3": 2.37, "+3/+2": 2.6, "+2/+1": 3.02, "+1/0": 3.38}, "r²SCAN+rVV10": {"+6/+5": 1.07, "+5/+4": 1.58, "+4/+3": 2.35, "+3/+2": 2.59, "+2/+1": 3.01, "+1/0": 3.38}, "PBEsol": {"+6/+5": 1.12, "+5/+4": 1.54, "+4/+3": 1.97, "+3/+2": 2.29, "+2/+1": 2.5, "+1/0": 3.1}, "HSE06": {"+6/+5": 1.56, "+5/+4": 2.15, "+4/+3": 3.19, "+3/+2": 3.36, "+2/+1": 3.87, "+1/0": 4.2}, "DD-PBE0": {"+6/+5": 1.86, "+5/+4": 2.45, "+4/+3": 3.45, "+3/+2": 3.63, "+2/+1": 4.13, "+1/0": 4.46}}, "methods_agree_on": {"the_stablest_charge": true, "the_sign_from_its_crystal": true, "the_sign_from_the_free_atom": true}, "by_charge": {"0": {"mean_from_its_crystal_eV": {"r²SCAN": 5.04, "r²SCAN+rVV10": 4.94, "PBEsol": 4.74}, "mean_from_the_free_atom_eV": {"r²SCAN": -2.47, "r²SCAN+rVV10": -3.02, "PBEsol": -4.04, "HSE06": -1.59, "DD-PBE0": -1.65}, "r²SCAN_lowest_sites": {"cell 1": {"from_its_crystal_eV": 5.01, "film's_bonds_changed": "none", "neighbours_Å": "O 2.06, O 2.10, O 2.14, O 2.18, O 2.21, Sc 2.58", "guest's_Bader_charge_e": 0.62, "cell's_moment_μB": 1.0, "guest's_Hirshfeld_moment_μB": 0.54, "highest_filled_level": {"over_the_film's_valence_edge_eV": 2.83, "share_on_the_guest": 0.42}, "atoms_within_3.6_Å_of_the_guest_xyz": "O -0.33 1.44 -1.44; O -1.26 -0.93 -1.40; O 1.43 0.71 1.43; O 1.16 -1.74 0.61; O -1.01 -0.30 1.94; Sc 1.20 2.27 -0.19; Sc 0.09 -2.59 -1.00; Sc 2.72 -0.72 -0.49; Sc -1.01 1.75 2.06; Sc -2.39 0.83 -1.43; Sc 0.90 0.30 -2.80; Sc 0.94 -1.12 2.57; O 1.60 -1.62 -2.20; O -2.72 1.73 0.39; O 2.58 1.23 -1.62; O 0.10 3.34 1.27"}, "cell 2": {"from_its_crystal_eV": 5.06, "film's_bonds_changed": "none", "neighbours_Å": "O 1.89, O 2.03, O 2.09", "guest's_Bader_charge_e": 0.33, "cell's_moment_μB": 1.0, "guest's_Hirshfeld_moment_μB": 0.66, "highest_filled_level": {"over_the_film's_valence_edge_eV": 2.63, "share_on_the_guest": 0.52}, "lowest_empty_level": {"over_the_film's_valence_edge_eV": 3.61, "share_on_the_guest": 0.43}, "atoms_within_3.6_Å_of_the_guest_xyz": "O -0.38 0.12 -1.84; O -0.88 0.14 1.82; O 1.77 -0.03 1.11; Sc 0.69 1.49 2.14; Sc -2.25 -1.20 0.99; Sc 1.82 -1.97 0.50; Sc -0.98 -1.95 -1.75; O -0.42 2.84 1.11; O 2.54 0.76 -1.65; Sc -2.26 1.12 -1.88; O 0.56 -2.98 -0.93; Sc 0.90 1.70 -2.54; O -3.40 -0.28 -0.50; Sc 3.31 1.09 0.14"}}}, "+1": {"mean_from_its_crystal_eV": {"r²SCAN": 3.84, "r²SCAN+rVV10": 3.73, "PBEsol": 3.56}, "mean_from_the_free_atom_eV": {"r²SCAN": -3.67, "r²SCAN+rVV10": -4.23, "PBEsol": -5.23, "HSE06": -3.0, "DD-PBE0": -3.04}, "r²SCAN_lowest_sites": {"cell 1": {"from_its_crystal_eV": 3.87, "charge_correction_in_that_eV": 0.05, "film's_bonds_changed": {"broken": {"Sc–O": 17}, "made": {"Sc–O": 16}}, "neighbours_Å": "O 2.07, O 2.14, O 2.15, O 2.19, O 2.19, O 2.19, Sc 2.69", "guest's_Bader_charge_e": 1.1, "cell's_moment_μB": 0, "highest_filled_level": {"over_the_film's_valence_edge_eV": 2.62, "share_on_the_guest": 0.49}, "atoms_within_3.6_Å_of_the_guest_xyz": "O 1.14 -1.69 0.31; O 1.65 0.62 -1.22; O -0.93 -1.03 -1.65; O 1.12 0.77 1.71; O -1.35 1.66 -0.45; O -1.63 -0.91 1.16; Sc -0.17 2.38 1.25; Sc -0.57 -0.05 2.72; Sc 0.48 2.27 -1.63; Sc 0.76 -0.43 -2.78; Sc -2.35 -1.87 -0.47; Sc 2.67 1.41 0.46; Sc -2.22 0.46 -2.26; Sc -2.99 0.88 1.06; Sc 2.36 -1.52 1.91; O 1.28 3.18 0.01; O -1.63 1.72 2.56; O -0.59 1.22 -3.25"}, "cell 2": {"from_its_crystal_eV": 3.8, "charge_correction_in_that_eV": 0.06, "film's_bonds_changed": {"broken": {"Sc–O": 4}, "made": {"Sc–O": 6}}, "neighbours_Å": "O 1.93, O 1.94, O 2.06, O 2.14", "guest's_Bader_charge_e": 0.87, "cell's_moment_μB": 2.0, "guest's_Hirshfeld_moment_μB": 1.48, "highest_filled_level": {"over_the_film's_valence_edge_eV": 2.71, "share_on_the_guest": 0.41}, "lowest_empty_level": {"over_the_film's_valence_edge_eV": 3.75, "share_on_the_guest": 0.46}, "atoms_within_3.6_Å_of_the_guest_xyz": "O 1.54 1.01 -0.58; O -1.15 0.72 -1.39; O 1.47 -1.24 0.73; O -1.80 -0.60 0.99; Sc 0.04 -1.52 2.25; Sc 2.45 -0.78 -1.17; Sc -2.60 1.12 0.03; Sc 1.76 2.18 1.23; Sc -2.09 -0.55 -2.68; O -0.91 -3.13 1.17; O 1.39 -2.55 -1.95; Sc -2.59 -2.36 0.22; O -1.63 -2.62 -1.68"}}}, "+2": {"mean_from_its_crystal_eV": {"r²SCAN": 2.99, "r²SCAN+rVV10": 2.89, "PBEsol": 2.97}, "mean_from_the_free_atom_eV": {"r²SCAN": -4.51, "r²SCAN+rVV10": -5.07, "PBEsol": -5.82, "HSE06": -4.07, "DD-PBE0": -4.09}, "r²SCAN_lowest_sites": {"cell 1": {"from_its_crystal_eV": 2.89, "charge_correction_in_that_eV": 0.25, "film's_bonds_changed": {"broken": {"Sc–O": 17}, "made": {"Sc–O": 16}}, "neighbours_Å": "O 2.00, O 2.09, O 2.13, O 2.15, O 2.18, O 2.20, Sc 2.77", "guest's_Bader_charge_e": 1.42, "cell's_moment_μB": 1.0, "guest's_Hirshfeld_moment_μB": 0.74, "highest_filled_level": {"over_the_film's_valence_edge_eV": 2.4, "share_on_the_guest": 0.5}, "lowest_empty_level": {"over_the_film's_valence_edge_eV": 3.48, "share_on_the_guest": 0.35}, "atoms_within_3.6_Å_of_the_guest_xyz": "O 1.13 -1.62 0.29; O 1.51 0.76 -1.22; O -1.62 -0.82 1.12; O -0.91 -0.93 -1.71; O -1.22 1.73 -0.53; O 1.14 0.87 1.66; Sc -0.55 0.05 2.68; Sc -0.14 2.48 1.21; Sc 0.77 -0.33 -2.85; Sc -2.34 -1.77 -0.55; Sc 0.59 2.50 -1.82; Sc 2.72 1.54 0.43; Sc -2.19 0.58 -2.32; Sc -3.00 0.98 1.03; Sc 2.39 -1.42 1.88; O -1.62 1.81 2.48; O 1.30 3.24 -0.06; O -0.54 1.34 -3.29"}, "cell 2": {"from_its_crystal_eV": 3.09, "charge_correction_in_that_eV": 0.27, "film's_bonds_changed": {"broken": {"Sc–O": 4}, "made": {"Sc–O": 6}}, "neighbours_Å": "O 1.91, O 1.92, O 2.02, O 2.09", "guest's_Bader_charge_e": 1.18, "cell's_moment_μB": 3.0, "guest's_Hirshfeld_moment_μB": 2.0, "highest_filled_level": {"over_the_film's_valence_edge_eV": 2.0, "share_on_the_guest": 0.56}, "lowest_empty_level": {"over_the_film's_valence_edge_eV": 3.07, "share_on_the_guest": 0.35}, "atoms_within_3.6_Å_of_the_guest_xyz": "O -1.12 0.75 -1.35; O 1.54 0.99 -0.59; O 1.42 -1.23 0.73; O -1.78 -0.57 0.93; Sc 0.04 -1.58 2.33; Sc 2.50 -0.75 -1.22; Sc -2.65 1.17 0.05; Sc 1.80 2.24 1.22; Sc -2.06 -0.54 -2.67; O -0.92 -3.10 1.19; O -1.61 -2.56 -1.68; O 1.40 -2.52 -1.96; Sc -2.59 -2.34 0.20"}}}, "+3": {"mean_from_its_crystal_eV": {"r²SCAN": 2.56, "r²SCAN+rVV10": 2.48, "PBEsol": 2.59}, "mean_from_the_free_atom_eV": {"r²SCAN": -4.94, "r²SCAN+rVV10": -5.48, "PBEsol": -6.19, "HSE06": -4.64, "DD-PBE0": -4.65}, "r²SCAN_lowest_sites": {"cell 1": {"from_its_crystal_eV": 2.18, "charge_correction_in_that_eV": 0.61, "film's_bonds_changed": {"broken": {"Sc–O": 17}, "made": {"Sc–O": 16}}, "neighbours_Å": "O 1.93, O 2.08, O 2.09, O 2.13, O 2.14, O 2.17", "guest's_Bader_charge_e": 1.77, "cell's_moment_μB": 2.0, "guest's_Hirshfeld_moment_μB": 1.42, "highest_filled_level": {"over_the_film's_valence_edge_eV": 1.86, "share_on_the_guest": 0.5}, "lowest_empty_level": {"over_the_film's_valence_edge_eV": 3.26, "share_on_the_guest": 0.41}, "atoms_within_3.6_Å_of_the_guest_xyz": "O 1.10 -1.55 0.35; O 1.48 0.85 -1.18; O -0.93 -0.84 -1.67; O 1.02 0.99 1.60; O -1.64 -0.73 1.17; O -1.16 1.79 -0.39; Sc -0.59 0.15 2.75; Sc 0.76 -0.23 -2.83; Sc -2.39 -1.67 -0.50; Sc -0.09 2.72 1.38; Sc 0.57 2.60 -1.74; Sc 2.72 1.63 0.45; Sc -2.23 0.65 -2.31; Sc 2.39 -1.36 1.94; Sc -3.01 1.08 1.08; O -1.61 1.90 2.49; O -0.57 1.43 -3.23; O 1.29 3.35 0.01; O 0.80 -1.25 3.27"}, "cell 2": {"from_its_crystal_eV": 2.95, "charge_correction_in_that_eV": 0.64, "film's_bonds_changed": {"broken": {"Sc–O": 4}, "made": {"Sc–O": 6}}, "neighbours_Å": "O 1.82, O 1.84, O 1.94, O 2.12", "guest's_Bader_charge_e": 1.55, "cell's_moment_μB": 2.0, "guest's_Hirshfeld_moment_μB": 1.31, "highest_filled_level": {"over_the_film's_valence_edge_eV": 1.36, "share_on_the_guest": 0.47}, "lowest_empty_level": {"over_the_film's_valence_edge_eV": 2.69, "share_on_the_guest": 0.53}, "atoms_within_3.6_Å_of_the_guest_xyz": "O -1.17 0.57 -1.27; O 1.54 0.93 -0.39; O 1.12 -1.40 0.73; O -1.74 -0.68 1.00; Sc 2.43 -0.86 -1.20; Sc -2.73 1.05 0.20; Sc -0.12 -1.68 2.43; Sc 1.77 2.28 1.40; Sc -2.18 -0.73 -2.58; O 1.30 -2.59 -1.89; O -1.71 -2.60 -1.56; O 0.32 3.50 0.57"}}}, "+4": {"mean_from_its_crystal_eV": {"r²SCAN": 2.36, "r²SCAN+rVV10": 2.29, "PBEsol": 2.54}, "mean_from_the_free_atom_eV": {"r²SCAN": -5.14, "r²SCAN+rVV10": -5.67, "PBEsol": -6.25, "HSE06": -5.04, "DD-PBE0": -5.02}, "r²SCAN_lowest_sites": {"cell 1": {"from_its_crystal_eV": 2.05, "charge_correction_in_that_eV": 1.15, "film's_bonds_changed": {"broken": {"Sc–O": 17}, "made": {"Sc–O": 16}}, "neighbours_Å": "O 1.92, O 2.00, O 2.01, O 2.05, O 2.06, O 2.17", "guest's_Bader_charge_e": 2.16, "cell's_moment_μB": 3.0, "guest's_Hirshfeld_moment_μB": 2.04, "highest_filled_level": {"over_the_film's_valence_edge_eV": 1.3, "share_on_the_guest": 0.53}, "lowest_empty_level": {"over_the_film's_valence_edge_eV": 2.61, "share_on_the_guest": 0.44}, "atoms_within_3.6_Å_of_the_guest_xyz": "O 1.09 -1.55 0.36; O 1.41 0.82 -1.16; O -0.92 -0.81 -1.59; O -1.57 -0.68 1.13; O 0.92 0.95 1.58; O -1.18 1.79 -0.37; Sc -0.65 0.17 2.87; Sc 0.75 -0.22 -2.90; Sc -2.49 -1.69 -0.49; Sc -0.12 2.74 1.41; Sc 0.53 2.60 -1.73; Sc 2.72 1.66 0.49; Sc -2.26 0.67 -2.27; Sc 2.37 -1.37 1.97; Sc -3.04 1.09 1.10; O -1.64 1.90 2.51; O 1.26 3.33 0.03; O -0.61 1.42 -3.22; O 0.76 -1.22 3.29"}, "cell 2": {"from_its_crystal_eV": 2.67, "charge_correction_in_that_eV": 1.04, "film's_bonds_changed": {"broken": {"Sc–O": 11}, "made": {"Sc–O": 12}}, "neighbours_Å": "O 1.96, O 1.97, O 2.01, O 2.02, O 2.02, O 2.09", "guest's_Bader_charge_e": 2.27, "cell's_moment_μB": 3.0, "guest's_Hirshfeld_moment_μB": 2.11, "highest_filled_level": {"over_the_film's_valence_edge_eV": 1.58, "share_on_the_guest": 0.54}, "lowest_empty_level": {"over_the_film's_valence_edge_eV": 3.17, "share_on_the_guest": 0.45}, "atoms_within_3.6_Å_of_the_guest_xyz": "O 1.51 -1.12 0.54; O -1.41 1.31 -0.45; O 0.71 1.06 1.55; O 1.29 1.22 -0.96; O -1.37 -1.15 0.94; O -0.87 -0.94 -1.65; Sc 1.46 -0.54 2.59; Sc -2.75 -1.16 -0.69; Sc -0.23 2.62 -1.65; Sc 0.45 -2.21 -2.37; Sc 2.38 2.18 0.63; O -1.97 0.96 2.83"}}}, "+5": {"mean_from_its_crystal_eV": {"r²SCAN": 2.95, "r²SCAN+rVV10": 2.88, "PBEsol": 2.91}, "mean_from_the_free_atom_eV": {"r²SCAN": -4.55, "r²SCAN+rVV10": -5.08, "PBEsol": -5.88, "HSE06": -4.4, "DD-PBE0": -4.4}, "r²SCAN_lowest_sites": {"cell 1": {"from_its_crystal_eV": 2.74, "charge_correction_in_that_eV": 1.88, "film's_bonds_changed": {"broken": {"Sc–O": 18}, "made": {"Sc–O": 16}}, "neighbours_Å": "O 1.81, O 1.92, O 1.97, O 2.00, O 2.05, O 2.17", "guest's_Bader_charge_e": 2.49, "cell's_moment_μB": 2.0, "guest's_Hirshfeld_moment_μB": 1.34, "highest_filled_level": {"over_the_film's_valence_edge_eV": 0.72, "share_on_the_guest": 0.51}, "lowest_empty_level": {"over_the_film's_valence_edge_eV": 1.61, "share_on_the_guest": 0.53}, "atoms_within_3.6_Å_of_the_guest_xyz": "O 1.01 -1.47 0.36; O 1.30 0.87 -1.12; O -1.57 -0.53 1.06; O -0.95 -0.76 -1.58; O 0.88 0.99 1.56; O -1.17 1.80 -0.36; Sc -0.69 0.25 2.89; Sc 0.69 -0.17 -2.94; Sc -2.59 -1.63 -0.52; Sc -0.16 2.81 1.42; Sc 0.49 2.69 -1.74; Sc 2.70 1.75 0.54; Sc -2.29 0.75 -2.27; Sc 2.36 -1.31 2.03; Sc -3.09 1.17 1.11; O 0.72 -1.16 3.28; O 1.23 3.38 0.04"}, "cell 2": {"from_its_crystal_eV": 3.16, "charge_correction_in_that_eV": 1.68, "film's_bonds_changed": {"broken": {"Sc–O": 11}, "made": {"Sc–O": 14}}, "neighbours_Å": "O 1.85, O 1.89, O 1.90, O 2.00, O 2.02, O 2.10", "guest's_Bader_charge_e": 2.62, "cell's_moment_μB": 2.0, "guest's_Hirshfeld_moment_μB": 1.4, "highest_filled_level": {"over_the_film's_valence_edge_eV": 1.28, "share_on_the_guest": 0.52}, "lowest_empty_level": {"over_the_film's_valence_edge_eV": 2.03, "share_on_the_guest": 0.52}, "atoms_within_3.6_Å_of_the_guest_xyz": "O 1.19 -1.39 -0.24; O 0.75 0.86 1.51; O -1.33 1.29 -0.41; O -1.34 -1.15 0.93; O 1.31 1.22 -0.94; O -0.90 -0.90 -1.66; Sc -2.73 -1.19 -0.71; Sc -0.16 2.63 -1.66; Sc 0.55 -2.22 -2.20; Sc 2.47 2.17 0.59; Sc 1.45 -0.27 3.03; O -1.90 0.97 2.79; Sc -0.42 2.27 2.71"}}}, "+6": {"mean_from_its_crystal_eV": {"r²SCAN": 4.05, "r²SCAN+rVV10": 3.98, "PBEsol": 3.71}, "mean_from_the_free_atom_eV": {"r²SCAN": -3.46, "r²SCAN+rVV10": -3.98, "PBEsol": -5.08, "HSE06": -3.17, "DD-PBE0": -3.19}, "r²SCAN_lowest_sites": {"cell 1": {"from_its_crystal_eV": 4.07, "charge_correction_in_that_eV": 2.81, "film's_bonds_changed": {"broken": {"Sc–O": 18}, "made": {"Sc–O": 15}}, "neighbours_Å": "O 1.74, O 1.91, O 1.91, O 1.97, O 1.97, O 2.12", "guest's_Bader_charge_e": 2.81, "cell's_moment_μB": 1.0, "guest's_Hirshfeld_moment_μB": 0.67, "highest_filled_level": {"over_the_film's_valence_edge_eV": -0.09, "share_on_the_guest": 0.49}, "lowest_empty_level": {"over_the_film's_valence_edge_eV": 0.94, "share_on_the_guest": 0.52}, "atoms_within_3.6_Å_of_the_guest_xyz": "O 0.92 -1.43 0.38; O 1.28 0.87 -1.12; O -0.93 -0.68 -1.53; O -1.57 -0.50 1.07; O 0.79 1.01 1.49; O -1.13 1.76 -0.32; Sc -0.73 0.29 2.92; Sc 0.71 -0.12 -2.97; Sc -2.65 -1.58 -0.49; Sc -0.17 2.87 1.44; Sc 0.49 2.73 -1.72; Sc 2.71 1.80 0.54; Sc -2.31 0.80 -2.26; Sc 2.37 -1.31 2.08; O 0.71 -1.10 3.26; Sc -3.10 1.21 1.13"}, "cell 2": {"from_its_crystal_eV": 4.02, "charge_correction_in_that_eV": 2.54, "film's_bonds_changed": {"broken": {"Sc–O": 12}, "made": {"Sc–O": 14}}, "neighbours_Å": "O 1.77, O 1.83, O 1.89, O 1.93, O 1.99, O 2.08", "guest's_Bader_charge_e": 2.91, "cell's_moment_μB": 1.0, "guest's_Hirshfeld_moment_μB": 0.7, "highest_filled_level": {"over_the_film's_valence_edge_eV": 0.07, "share_on_the_guest": 0.51}, "lowest_empty_level": {"over_the_film's_valence_edge_eV": 1.36, "share_on_the_guest": 0.51}, "atoms_within_3.6_Å_of_the_guest_xyz": "O 1.21 -1.28 -0.18; O -1.28 1.27 -0.36; O 0.74 0.87 1.50; O -1.27 -1.11 0.94; O 1.27 1.22 -0.94; O -0.89 -0.90 -1.64; Sc -2.74 -1.20 -0.71; Sc -0.12 2.67 -1.67; Sc 0.52 -2.22 -2.25; Sc 2.49 2.20 0.59; Sc 1.46 -0.23 3.05; O -1.89 0.99 2.78; Sc -0.41 2.30 2.71"}}}}, "run_times": ["the guest's starting places, by geometry alone, 2 runs: 5 to 6 s each on 4 vCPUs (AMD EPYC 9755).", "relaxations with a learned potential, and not DFT, 28 runs (106 atoms): 5 to 21 s each on one shared H100.", "relaxations at each charge, in r²SCAN at the searches' cutoff, in our DFT code, 2 runs (106 atoms): 309 to 327 s each on one H100.", "relaxations at each charge, in r²SCAN at the searches' cutoff, in our DFT code, 9 runs (106 atoms): 696 to 2,819 s each on 4 vCPUs (AMD EPYC 9755).", "single points in r²SCAN, then r²SCAN+rVV10, then PBEsol, with the search for lower states, in our DFT code, 16 runs (105 to 106 atoms): 90 to 530 s each on 8 vCPUs (AMD EPYC, AMD EPYC 9755).", "single points in HSE06, then DD-PBE0, with the search for lower states, in our DFT code, 2 runs (105 atoms): 17 to 23 s each on one H200.", "relaxations of the film with the guest taken out, in r²SCAN at the searches' cutoff, in our DFT code, 2 runs (105 atoms): 646 to 1,167 s each on 4 vCPUs (AMD EPYC 9755).", "single points in r²SCAN, with the search for lower states, in our DFT code, 2 runs (105 atoms): 607 to 730 s each on 8 vCPUs (AMD EPYC 9755).", "single points in HSE06, then DD-PBE0, with the search for lower states, in our DFT code, 14 runs (106 atoms): 32 to 55 s each on one H100.", "the free atom in r²SCAN, in our DFT code (1 atoms): 25 s on 8 vCPUs (AMD EPYC).", "the free atom in r²SCAN+rVV10, in our DFT code (1 atoms): 38 s on 8 vCPUs (AMD EPYC).", "the free atom in PBEsol, in our DFT code (1 atoms): 18 s on 8 vCPUs (AMD EPYC).", "the free atom in HSE06, in our DFT code (1 atoms): 29 s on 8 vCPUs (AMD EPYC).", "the free atom in DD-PBE0, in our DFT code (1 atoms): 44 s on 8 vCPUs (AMD EPYC 9755).", "the guest's own crystal, relaxed in r²SCAN, in our DFT code (2 atoms): 18 s on 8 vCPUs (AMD EPYC).", "the guest's own crystal, relaxed in r²SCAN+rVV10, in our DFT code (2 atoms): 19 s on 8 vCPUs (AMD EPYC).", "the guest's own crystal, relaxed in PBEsol, in our DFT code (2 atoms): 13 s on 8 vCPUs (AMD EPYC)."]}